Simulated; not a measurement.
{"material": "amorphous Sn₃₇Zn₃₂Al₃₁ oxide", "family": "amorphous oxide semiconductors", "design": {"base": "Zn", "second": "Al", "second_percent": 31, "third": "Sn", "third_percent": 37, "fourth": null, "fourth_percent": 0}, "nominal_atomic_percent": {"Al": 12.28, "O": 60.4, "Sn": 14.65, "Zn": 12.67}, "method": "One cell of this glass, which learned potentials quenched from the melt and DFT then relaxed. One cell's values scatter about the glass's. Springs kept the hot anions from pairing. So fast a quench leaves more disorder than a real glass has, and the composition may really crystallise or unmix. VASP then calculated the cells in r²SCAN+rVV10 at one k-point, without spin. A cell counts as relaxed if no force is over 0.15 eV/Å. A learned potential proposes how the ions follow a strain or a field, and directions in which it slides are pinned. That can leave one cell's modulus a fifth too high. The moduli are Voigt's averages, an upper bound. Neighbours are counted within 1.32 times the cation's usual distance to its three nearest anions, and their means are over the cations. The mean bond length averages each kind of bond's median. The formation energy is from the elements' crystals and molecules, whose runs had their own cutoff and k-meshes, with no correction. The electrons' responses are plain r²SCAN's. The spectrum is of independent electrons on a finer mesh, with the empty bands raised by HSE06's shift. Tauc's line is fitted where α is 30,000 to 200,000 per cm, and no gap is given where it ends well below the cells' lowest transitions. The index is at 633 nm, from ε∞ in a finite field, with that spectrum's dispersion.", "check_against_measurements": {"summary": "Against measurements on dense films and bulk glasses of oxides and oxynitrides, this method's mean error, and its root-mean-square error in a change, were: density 1% low and 5% (45 cases); Young's modulus 18% low and 21% (29 cases); index 1% high and 3% (34 cases); dielectric constant κ 3% low and 37% (76 cases); Tauc gap 13% low and 23% (31 cases, and 1 with no value). Over amorphous materials of all sorts, they were 1% high and 2% for 50 bond lengths, and 1% high and 13% for 53 coordination numbers. No formation energy or thermal conductivity was compared.", "properties": {"density": {"bar": "met", "least_change_taken_as_resolved": "12%"}, "Young's modulus": {"bar": "missed, with an error in a change of 21% (23% among films), against a bar of 11% and 64% for predicting no change", "least_change_taken_as_resolved": "26%"}, "refractive index": {"bar": "missed, with an error in a change of 4.1% among films, against a bar of 3.5% and 19% for predicting no change", "least_change_taken_as_resolved": "7%"}, "dielectric constant κ": {"bar": "missed, with an error in a change of 37% (45% among films), against a bar of 15% and 90% for predicting no change", "least_change_taken_as_resolved": "57%"}, "mean bond length": {"bar": "missed, with an error in a change of 2.7% among films, against a bar of 2% and 22% for predicting no change", "least_change_taken_as_resolved": "4%"}, "mean coordination number": {"bar": "missed, with an error in a change of 13% (15% among films), against a bar of 10% and 69% for predicting no change", "least_change_taken_as_resolved": "17%"}}}, "atoms_in_the_cell": {"Al": 12, "O": 58, "Sn": 14, "Zn": 12}, "density_g_per_cm3": 5.336, "youngs_modulus_gpa": 127.195, "mean_coordination": 5.132, "mean_bond_length_angstrom": 1.979, "formation_energy_ev_per_atom": -2.163, "static_dielectric_constant": 11.856, "refractive_index": 1.91, "tauc_gap_ev": 3.004, "bulk_modulus_gpa": 114.864, "shear_modulus_gpa": 48.347, "electronic_dielectric_constant": 3.523, "hse06_gap_between_levels_at_gamma_ev": 2.896, "failures": [], "structure_from_the_learned_potential": {"cubic_cell_side_angstrom": 10.497, "positions_angstrom": {"Al": [[0.831, 3.252, 2.015], [8.252, 4.734, 10.003], [6.024, 3.642, 4.96], [6.404, 7.877, 3.194], [1.739, 1.577, 0.139], [6.138, 4.949, 2.066], [1.12, 8.283, 5.972], [7.775, 6.146, 5.658], [9.431, 6.785, 0.902], [9.094, 8.497, 3.636], [5.745, 0.69, 6.804], [6.983, 8.855, 7.21]], "O": [[0.471, 0.442, 9.794], [5.934, 1.594, 10.413], [2.266, 3.448, 2.974], [10.446, 7.864, 10.342], [9.181, 5.208, 5.392], [1.453, 3.391, 0.308], [8.204, 1.418, 2.605], [9.414, 5.343, 8.665], [8.57, 2.842, 9.633], [8.956, 10.104, 4.595], [6.108, 6.708, 1.957], [7.48, 9.283, 2.683], [8.47, 10.391, 10.494], [7.369, 4.33, 1.002], [4.087, 10.287, 6.107], [4.525, 4.275, 1.911], [3.88, 4.912, 7.428], [1.58, 6.187, 2.873], [0.552, 1.41, 4.707], [3.232, 0.753, 3.455], [4.349, 3.536, 4.436], [2.735, 7.629, 6.626], [1.292, 4.052, 7.821], [8.035, 6.894, 10.256], [1.621, 5.155, 5.315], [6.683, 4.623, 8.933], [5.026, 8.946, 3.561], [6.459, 4.974, 6.088], [3.387, 1.168, 1.0], [10.091, 3.94, 3.026], [6.857, 4.236, 3.541], [5.099, 7.022, 9.254], [2.961, 9.41, 9.261], [2.703, 1.631, 9.092], [7.541, 7.455, 4.478], [1.098, 9.935, 6.604], [5.066, 2.105, 7.763], [10.448, 7.764, 4.7], [8.702, 9.302, 7.957], [9.287, 6.919, 2.612], [5.5, 9.464, 0.726], [6.368, 1.916, 5.316], [9.862, 5.095, 0.597], [10.214, 1.638, 7.38], [2.626, 8.641, 1.474], [4.347, 6.523, 4.353], [0.398, 7.224, 7.271], [0.668, 1.541, 1.656], [2.267, 8.977, 4.541], [5.804, 9.888, 8.197], [7.689, 7.082, 7.252], [5.63, 0.971, 2.646], [1.979, 6.189, 9.326], [10.333, 9.325, 2.493], [2.52, 2.234, 6.212], [6.649, 9.915, 5.806], [7.486, 1.285, 7.69], [5.428, 7.723, 6.701]], "Sn": [[9.122, 0.918, 8.85], [7.14, 0.442, 4.151], [4.019, 2.459, 2.627], [6.97, 0.374, 1.157], [5.614, 5.871, 7.723], [4.116, 8.33, 5.271], [3.991, 9.934, 2.059], [3.101, 5.103, 3.82], [6.645, 2.636, 8.882], [2.368, 0.556, 5.239], [0.644, 4.715, 9.593], [10.429, 5.728, 4.004], [9.321, 7.403, 8.512], [2.074, 5.842, 7.247]], "Zn": [[1.43, 8.185, 2.917], [4.365, 0.576, 9.586], [10.193, 0.731, 3.11], [9.885, 0.356, 6.035], [2.111, 7.928, 10.207], [6.185, 7.57, 0.203], [4.348, 8.571, 8.317], [3.302, 2.975, 7.768], [8.318, 3.423, 2.495], [10.237, 9.733, 0.648], [1.753, 0.113, 8.268], [0.716, 2.917, 6.23]]}}, "structure_relaxed_by_dft": {"cubic_cell_side_angstrom": 10.48, "positions_angstrom": {"Al": [[0.829, 3.213, 2.021], [8.237, 4.74, 9.987], [6.018, 3.635, 4.958], [6.393, 7.858, 3.197], [1.744, 1.564, 0.131], [6.12, 4.94, 2.057], [1.112, 8.272, 5.959], [7.767, 6.131, 5.662], [9.41, 6.787, 0.902], [9.074, 8.468, 3.632], [5.732, 0.697, 6.791], [6.976, 8.844, 7.198]], "O": [[0.475, 0.447, 9.766], [5.939, 1.613, 10.406], [2.266, 3.434, 2.966], [10.435, 7.853, 10.324], [9.168, 5.179, 5.396], [1.432, 3.368, 0.311], [8.197, 1.406, 2.596], [9.399, 5.343, 8.65], [8.577, 2.845, 9.62], [8.929, 10.07, 4.589], [6.094, 6.697, 1.957], [7.465, 9.257, 2.673], [8.464, 10.371, 10.469], [7.347, 4.322, 0.99], [4.079, 10.286, 6.108], [4.51, 4.268, 1.888], [3.868, 4.907, 7.405], [1.579, 6.169, 2.865], [0.542, 1.41, 4.686], [3.244, 0.759, 3.466], [4.344, 3.538, 4.431], [2.725, 7.608, 6.604], [1.279, 4.043, 7.816], [8.018, 6.894, 10.235], [1.608, 5.137, 5.31], [6.684, 4.626, 8.905], [5.024, 8.937, 3.562], [6.448, 4.967, 6.08], [3.386, 1.17, 1.0], [10.072, 3.919, 3.02], [6.839, 4.225, 3.529], [5.07, 7.0, 9.251], [2.954, 9.391, 9.25], [2.711, 1.621, 9.071], [7.529, 7.436, 4.479], [1.092, 9.925, 6.588], [5.069, 2.117, 7.746], [10.422, 7.737, 4.701], [8.69, 9.295, 7.934], [9.259, 6.895, 2.612], [5.488, 9.459, 0.715], [6.356, 1.908, 5.303], [9.835, 5.097, 0.602], [10.196, 1.65, 7.355], [2.643, 8.614, 1.478], [4.327, 6.522, 4.339], [0.401, 7.22, 7.267], [0.686, 1.502, 1.654], [2.259, 8.97, 4.534], [5.801, 9.876, 8.193], [7.676, 7.076, 7.243], [5.63, 0.975, 2.641], [1.981, 6.164, 9.325], [10.314, 9.287, 2.487], [2.519, 2.264, 6.178], [6.624, 9.895, 5.795], [7.478, 1.29, 7.672], [5.411, 7.712, 6.698]], "Sn": [[9.115, 0.918, 8.824], [7.117, 0.43, 4.139], [4.024, 2.454, 2.623], [6.966, 0.371, 1.148], [5.596, 5.861, 7.714], [4.107, 8.328, 5.268], [3.984, 9.923, 2.06], [3.092, 5.092, 3.816], [6.648, 2.642, 8.868], [2.353, 0.572, 5.234], [0.634, 4.7, 9.588], [10.406, 5.707, 3.997], [9.31, 7.402, 8.505], [2.066, 5.83, 7.246]], "Zn": [[1.432, 8.162, 2.911], [4.381, 0.57, 9.574], [10.165, 0.709, 3.103], [9.855, 0.366, 6.014], [2.128, 7.9, 10.199], [6.161, 7.572, 0.206], [4.335, 8.554, 8.306], [3.294, 2.973, 7.758], [8.3, 3.408, 2.481], [10.236, 9.725, 0.645], [1.762, 0.106, 8.245], [0.704, 2.948, 6.197]]}}, "run_times": ["melt and quench on the learned potential PET-MAD-S 1.6 (with VASP's single points, to correct its pressure), 6 runs (96 to 101 atoms): 3,103 to 5,997 s each on 16 vCPUs (AMD EPYC, Intel Xeon).", "r²SCAN+rVV10 relaxation in VASP, 6 runs (96 to 101 atoms): 564 to 13,617 s each on 16 vCPUs (AMD EPYC, Intel Xeon).", "r²SCAN response to a field in VASP, 4 runs (96 to 101 atoms): 2,035 to 2,401 s each on 16 vCPUs (AMD EPYC).", "r²SCAN+rVV10 force constants in VASP, 4 runs (96 to 101 atoms): 1,401 to 1,539 s each on 16 vCPUs (AMD EPYC, Intel Xeon).", "r²SCAN+rVV10 elastic constants in VASP, 6 runs (96 to 101 atoms): 1,741 to 4,550 s each on 16 vCPUs (AMD EPYC, Intel Xeon).", "HSE06 levels in VASP, 4 runs (96 to 101 atoms): 207 to 283 s each on 16 vCPUs (AMD EPYC, Intel Xeon).", "r²SCAN optical spectrum in VASP, 4 runs (96 to 101 atoms): 1,297 to 1,765 s each on 16 vCPUs (AMD EPYC, Intel Xeon)."]}